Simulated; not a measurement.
{"film": "amorphous In–Ga oxide (In:Ga = 2:1)", "defect": "a doubly ionised oxygen vacancy", "series": "Oxygen vacancies in whole cells of amorphous In–Ga–Zn oxides, from film to film", "method": "Plane-wave PAW DFT in our DFT code, at the one k-point (¼, ¼, ¼) and at the film's own fixed lattice. r²SCAN found the structures, with the middle of a smooth cutoff at 330 eV in the searches and then at 540 eV. HSE06, DD-PBE0 and HISS are single points at those structures, at 510 eV. DD-PBE0 has 1/ε∞ = 0.259 of exact exchange, by the film's calculated ε∞, and HISS is a double range-separated hybrid. An even number of electrons was relaxed without spin, and then tested for a lower magnetic state in r²SCAN, but not in the hybrids. \"HSE06, relaxed\" has each structure converged again in HSE06. The search alone was at the k-point (½, ½, ½). A site is named by the metals about its O in the perfect film. A vacancy's site is the O's place that is left over when all O are matched to those by the least movement. The vacancy was relaxed at every O, and again with each near O halfway into it. Further starts came from a learned potential, which relaxed nine hard shakes at every O, and annealed the 16 lowest sites for 16 ps at up to 900 K. The neutral vacancy was relaxed at every O and about the lowest ionised forms, with metals drawn together, but had no anneal of its own, which may raise the level. A neutral form counts only if it keeps its electrons, though one that gives them to the conduction band may lie lower. A minimum or a hop wasn't kept if its atoms that move over 0.5 Å (16 or more, for a neutral form) form a chain across the cell, and so join their own images. A glass can relax for good when it's disturbed. So at low or limiting minima the defect was undone and the film relaxed, and any gain of over 0.05 eV was added back there, and at each minimum that is nearer to that film than to the first. That test can miss a gain, so a low site may still owe some of its depth to one. It can also find a gain that a form hadn't taken, which puts that form too high. A vacancy's O was put back in its own place and in other holes, 24 of them for the lowest sites. A minimum's chain across the cell was counted from the first film. But once the search had ended, up to two refused minima of charge +2 were tested further, if they lay over 0.05 eV under the lowest and had no chain as counted from a film that had relaxed for good. Each was kept if it stayed that low after more tests for a gain, and also after allowing for its change against plain vacancies in a cell four times as large. A gain that those tests found was also added back at any kept minimum that is nearer to its film than to every earlier one. The table's energies are r²SCAN single points at 540 eV on the search's structures. An O's lowest minimum may also be one that the search for hops came upon, and the low sites were searched hardest. The cell's lowest were relaxed again at 540 eV. A linear fit of ours, of the hybrids' energies to interatomic distances, then picked any further minima of charge +2 that a hybrid might put under the lowest, and up to three of those were converged too. One was passed over if it lay in another relaxed film, or if its own or a neighbour's undoing showed a gain in r²SCAN, or by that fit one of over half its depth in a hybrid. No value is the fit's. A formation energy has the Fermi level at the same method's conduction edge, with the atoms at rest, counts O from ½O₂ and H from ½H₂, and has Kumagai and Oba's correction for a charge's images, as the mean over the cell's converged structures at that charge. The level is the Fermi level at which the lowest forms that were found at the two charges tie, wherever they lie in the cell. It's counted from that edge, so one in the gap is negative. Lengths, charges and harmonic wavenumbers are r²SCAN's. In, Ga and Zn count as bonded to O within 2.65, 2.35 and 2.5 Å, and to H within 2.45, 2.2 and 2.25. A bond to O is broken or made if it passes that by 0.15 Å on both sides.", "film's_making": "The film is modelled by 8 cubic, periodic and stoichiometric cells of 180 atoms, with no surface and no hydrogen of their own. A learned potential cooled each from a melt, at 10 K/ps from 1,900 to 700 K, at no pressure. r²SCAN relaxed the cells to zero pressure, though a cube keeps a shear stress of about 1 GPa, and aged them: it put a vacancy (neutral, and +2) or a proton at each O, or a hydride beside each metal atom, relaxed, undid that and relaxed again, and kept any form that was over 0.04 eV lower with no O–O or metal–metal bond. A wider search can still find lower ones. A sputtered or ALD film isn't made so, and its structure may differ.", "known_errors": "In six cells of different compositions, r²SCAN's search for the ionised vacancy went on with more starts at every O, about 65% more hops and a longer anneal at 1,000 K, which lowered the lowest site in two, by 0.05 and 0.15 eV (2 and 10% of the long-range barrier). None of those cells was of lowered density. A minimum that is nearer to several relaxed films than to the first takes the greatest of their gains, which may be too much. At the search's own sites every method takes r²SCAN's gain, which the lowest has in about a third of the cells. Some of a site's depth in a hybrid may be a gain of the film's that r²SCAN lacks. The remaining tests were of defects at single sites in such films. Forms in five compositions were relaxed again in cells eight times as large, in r²SCAN at the lower cutoff and with no new search. Some bare vacancies then gave their electrons to the band, and fell by 0.4 to 1.5 eV (30% of r²SCAN's gap or more), so the small cell can hold forms that a film wouldn't. They were all three neutral ones whose filled level lay within 0.3 eV of the conduction edge, three of 13 from there to 0.7, and seven of nine at +1 within 0.6, but none of 13 deeper forms. With electrons kept at the defect, 39 levels moved by 0.05 eV (root mean square; 4% of that gap), and 81 formation energies by 0.06, but 20 others, in which more than five atoms move over 0.5 Å, by 0.18 (15%). At the same structures, 16 r²SCAN levels differed in VASP by 0.04 eV, and 40 formation energies by 0.07 (root mean squares; 3 and 5% of the gap). From each method's conduction edge, 29 levels lay on average 0.57 eV higher in r²SCAN than in the RPA with G₀W₀'s edge, and 0.40 higher in HSE06 (19 and 14% of G₀W₀'s gap). DD-PBE0's and HISS's differed from the RPA's by 2 and 5% of it (root mean squares), though their gaps are 17% wider.", "lab_check": "We found no measured thermodynamic level or formation energy of this defect in an amorphous film, so those and their trends with composition are unchecked. In crystalline ZnO, each method makes the vacancy deep, with no stable +1 charge, as is observed. Its filled level's depth there was 32% (1.0 eV) less than its absorption peak's energy in HSE06, which misses our bar of 0.8 eV, and 9 to 11% less in DD-PBE0 and HISS. With no bar set, 53 neutral vacancies' filled levels in amorphous InGaZnO₄ were compared with the mean optical depths of states in two sorts of transistor, which were put down to vacancies only by comparison with DFT. On average HSE06's were 17 and 31% too shallow, DD-PBE0's 36 and 13% too deep, and HISS's within 15%. HSE06's gap of amorphous InGaZnO₄ is 21% under measured ones, and DD-PBE0's and HISS's are 8 to 9% over.", "cell": {"name": "cell 4", "atoms": "In48 Ga24 O108", "side_Å": 13.19, "film's_density_g/cm³": 6.44, "defects_per_cm³": "4e+20"}, "table_in_r²SCAN": {"columns": "the O that was taken out and its metals; after a plain relaxation, the O whose place is vacant, the furthest move of an atom in Å and the energy; and the energy of the lowest minimum that was found with the first O's place vacant. Energies are in eV, over the table's lowest.", "rows": ["72 In3Ga 72 0.3 2.65 2.42", "73 In3Ga 73 0.5 2.58 2.58", "74 In3Ga 141 2.3 0.99 none", "75 In3Ga 75 0.5 2.34 2.34", "76 In3Ga 76 0.7 1.62 1.62", "77 In4 77 1.5 2.77 2.77", "78 In2Ga 78 1.2 1.77 1.77", "79 In2Ga 79 1.0 0.60 0.30", "80 In2Ga 80 1.0 2.61 2.35", "81 In4 81 1.0 2.53 2.53", "82 In2Ga 82 0.8 0.71 0.66", "83 In3Ga 83 1.3 2.28 2.28", "84 In3Ga 84 1.1 0.82 0.79", "85 In2Ga2 85 0.6 1.97 1.97", "86 In2Ga2 86 0.8 2.05 1.84", "87 In2Ga 87 1.3 1.50 1.50", "88 In3Ga 88 0.7 2.48 2.48", "89 In3Ga 174 2.1 0.98 0.77", "90 In2Ga 90 0.4 1.69 1.40", "91 In2Ga2 126 2.3 0.95 1.76", "92 In3Ga 92 1.6 1.10 1.10", "93 In3Ga 93 0.5 1.86 1.86", "94 In3Ga 94 0.8 2.55 1.32", "95 In2Ga2 95 0.6 1.78 1.52", "96 In2Ga2 96 0.8 2.23 2.23", "97 In2Ga 97 1.4 2.22 2.22", "98 In3Ga 98 1.4 0.32 0.32", "99 In2Ga 99 1.2 1.24 1.24", "100 In3Ga 122 1.9 1.31 none", "101 InGa2 101 0.7 1.88 0.99", "102 In3Ga 134 2.6 1.29 none", "103 In2Ga 103 0.9 1.17 1.15", "104 In2Ga 104 1.6 2.83 2.83", "105 In3Ga 105 0.6 2.04 2.04", "106 In3 106 0.8 2.14 2.14", "107 In3 107 0.4 1.84 1.73", "108 In3Ga 108 0.6 2.67 2.67", "109 In2Ga 109 0.9 3.08 3.08", "110 InGa2 110 0.7 1.13 0.30", "111 In4 111 0.4 2.05 2.05", "112 In3Ga 112 0.5 2.26 2.05", "113 In3 113 0.7 1.51 1.51", "114 In3 114 1.1 2.11 1.61", "115 In3Ga 115 1.0 2.54 1.87", "116 In2Ga 116 0.7 1.91 1.41", "117 In3 117 0.9 1.34 1.06", "118 In3Ga 118 0.8 2.62 2.51", "119 In4 119 0.7 1.73 1.42", "120 In2Ga 120 1.3 1.44 1.44", "121 In4 121 0.7 1.53 1.53", "122 In3 122 0.9 1.42 1.31", "123 In3 123 1.3 1.24 1.01", "124 In2Ga2 124 0.5 1.58 1.47", "125 In2Ga2 125 0.4 2.35 1.97", "126 InGa3 126 0.8 0.95 0.95", "127 In3Ga 127 0.6 1.56 1.56", "128 In3Ga 141 1.9 0.99 2.39", "129 In3Ga 129 0.8 1.28 1.22", "130 In2Ga 130 1.2 1.80 1.80", "131 In3Ga 131 0.7 1.52 0.98", "132 In4 132 0.9 1.26 1.26", "133 In3Ga 133 0.5 1.94 1.94", "134 In3 134 1.4 1.28 1.28", "135 In4 135 0.6 2.91 2.86", "136 In3Ga 174 2.2 0.54 1.25", "137 In3 137 0.8 1.50 1.50", "138 In3Ga 138 1.1 2.00 1.98", "139 In2Ga2 139 0.6 2.43 1.97", "140 InGa3 140 0.6 1.86 1.77", "141 In2Ga2 141 1.0 0.99 0.97", "142 In4 142 0.9 2.53 2.53", "143 In3Ga 143 1.0 1.01 1.01", "144 In3 144 0.8 1.95 1.95", "145 In2Ga2 145 0.8 0.95 0.77", "146 InGa2 146 0.9 0.23 0.00", "147 In2Ga2 147 0.8 0.64 0.38", "148 In2Ga 148 0.8 2.11 0.87", "149 In3Ga 149 0.8 1.31 1.15", "150 In2Ga 150 1.3 2.18 1.07", "151 In2Ga 151 0.7 2.10 2.10", "152 Ga4 152 1.0 0.75 0.75", "153 InGa2 153 1.2 1.55 1.55", "154 In3Ga 137 2.6 1.50 none", "155 In2Ga2 155 0.5 2.31 2.28", "156 In4 174 1.6 1.29 none", "157 In3 175 2.1 0.87 1.72", "158 InGa2 90 1.6 1.88 none", "159 In3Ga 159 0.6 2.25 2.25", "160 In2Ga 152 2.2 1.33 3.08", "161 In3Ga 161 0.9 2.06 2.06", "162 InGa2 162 0.8 1.21 1.21", "163 In2Ga2 163 0.7 2.26 1.97", "164 In4 164 0.7 2.07 2.06", "165 In4 165 0.9 1.84 1.61", "166 In4 166 0.3 2.15 1.72", "167 In2Ga2 149 2.1 1.31 1.61", "168 InGa2 168 0.7 1.86 1.46", "169 In3Ga 169 0.6 1.03 1.03", "170 In2Ga 170 1.2 1.49 1.49", "171 In2Ga 171 0.6 0.90 0.90", "172 In2Ga 172 0.8 2.02 1.93", "173 In3 173 1.0 1.57 1.24", "174 In3 174 0.5 0.98 0.54", "175 In3Ga 175 0.8 0.83 0.56", "176 InGa2 176 0.7 1.11 1.11", "177 In2Ga2 146 2.0 0.23 none", "178 InGa2 178 0.7 1.60 1.60", "179 In3Ga 179 0.6 1.88 1.65"], "after_a_plain_relaxation": {"mean_eV": 1.67, "standard_deviation_eV": 0.63, "mean_by_metals_eV": {"InGa2": "1.38 at 9 sites", "In3": "1.52 at 13 sites", "In2Ga2": "1.60 at 15 sites", "In3Ga": "1.69 at 35 sites", "In2Ga": "1.75 at 21 sites", "In4": "2.06 at 12 sites"}}}, "cell's_gap_eV": {"r²SCAN": 1.5, "HSE06": 2.51, "DD-PBE0": 3.29, "HISS": 3.47, "HSE06, relaxed": 2.59}, "lowest_at_charge_+2": [{"site": "O 146 (InGa2)", "its_metals_in_the_perfect_film_(and_how_many_O_each_has)": "Ga at 1.86 Å (5 O), Ga at 1.87 Å (6 O), In at 2.15 Å (6 O)", "film's_change": {"furthest_move": "Ga by 1.06 Å", "move_over_0.5_Å": "2 Ga, 2 In and 2 O", "bonds_broken": "3 In–O and 2 Ga–O", "bonds_made": "4 In–O and 2 Ga–O"}, "atoms_within_3.5_Å_xyz": "O -0.91 0.52 -1.68; O -0.66 -1.31 1.37; Ga 1.16 -1.47 0.86; In -2.05 -0.78 -0.46; Ga 0.65 1.69 -1.46; O -0.61 1.57 1.91; O 1.56 0.06 -2.04; O 2.30 -0.05 1.34; O -0.72 -2.27 -1.41; Ga 0.02 -0.96 -2.64; Ga -1.76 0.14 2.33; O 1.89 2.30 -0.16; O 1.97 -2.20 -0.70; O -3.07 0.36 0.97; O -0.50 3.21 -0.79; Ga 3.24 1.18 0.29", "formation_energy_eV": {"r²SCAN": 1.49, "HSE06": 1.51, "DD-PBE0": 2.2, "HISS": 2.38, "HSE06, relaxed": 1.62}}, {"site": "O 146 (InGa2)", "its_metals_in_the_perfect_film_(and_how_many_O_each_has)": "Ga at 1.86 Å (5 O), Ga at 1.87 Å (6 O), In at 2.15 Å (6 O)", "film's_change": {"furthest_move": "Ga by 1.09 Å", "move_over_0.5_Å": "3 Ga, 2 In and 4 O", "bonds_broken": "3 In–O and 3 Ga–O", "bonds_made": "5 In–O and 3 Ga–O"}, "atoms_within_3.5_Å_xyz": "O -0.64 -1.29 1.35; O -0.89 0.51 -1.72; Ga 1.18 -1.48 0.84; In -2.02 -0.80 -0.47; Ga 0.67 1.68 -1.46; O -0.62 1.61 1.89; O 1.58 0.03 -2.02; O 2.32 -0.07 1.30; O -0.71 -2.28 -1.42; Ga 0.07 -0.99 -2.64; Ga -1.73 0.16 2.29; O 1.92 2.29 -0.18; O 1.98 -2.23 -0.71; O -3.05 0.35 0.94; O -0.47 3.21 -0.81; Ga 3.26 1.16 0.26", "formation_energy_eV": {"r²SCAN": 1.51, "HSE06": 1.53, "DD-PBE0": 2.21, "HISS": 2.36, "HSE06, relaxed": 1.64}}, {"site": "O 146 (InGa2)", "its_metals_in_the_perfect_film_(and_how_many_O_each_has)": "Ga at 1.86 Å (5 O), Ga at 1.87 Å (6 O), In at 2.15 Å (6 O)", "film's_change": {"furthest_move": "O by 0.87 Å", "move_over_0.5_Å": "4 O and 2 Ga", "bonds_broken": "3 In–O and 3 Ga–O", "bonds_made": "2 In–O and 2 Ga–O"}, "atoms_within_3.5_Å_xyz": "O -0.64 0.34 -1.49; O -0.65 -1.30 1.38; Ga 1.15 -1.49 0.78; In -2.05 -0.81 -0.47; Ga 0.41 1.84 -1.30; O -0.66 1.64 1.91; O 2.29 -0.09 1.24; O -0.70 -2.33 -1.41; Ga -1.75 0.18 2.29; Ga 0.07 -1.07 -2.68; O 1.84 2.25 -0.23; O 1.97 -2.17 -0.80; O 1.74 -0.08 -2.53; O -3.06 0.38 0.93; Ga 3.22 1.13 0.18; O -0.63 3.32 -0.76", "formation_energy_eV": {"r²SCAN": 1.52, "HSE06": 1.51, "DD-PBE0": 2.19, "HISS": 2.3, "HSE06, relaxed": 1.61}}], "lowest_at_charge_0,_from_228_starts": [{"site": "O 92 (In3Ga)", "trapped_electrons": {"of_the_highest_filled_level": "In with 3 O has 25% (and gains 0.76 e), In with 5 O has 13% (and gains 0.33 e)", "closest_of_those_metals": "In–In at 2.94 Å, against 4.07 in the perfect film"}, "film's_change": {"furthest_move": "In by 1.11 Å", "move_over_0.5_Å": "3 In, 5 O and 2 Ga", "bonds_broken": "5 In–O and 3 Ga–O", "bonds_made": "4 In–O and 2 Ga–O"}, "atoms_within_3.5_Å_xyz": "In 0.56 0.65 0.94; In -0.63 -1.87 -0.02; O 1.47 1.16 -0.94; O -2.38 -0.77 -0.22; Ga 1.19 -0.10 -2.23; O 0.08 -1.66 -2.10; O -1.54 2.36 0.03; O 2.25 -0.48 1.66; In -2.69 0.78 1.03; O -0.31 0.86 -3.10; O 0.67 2.17 2.30; In -1.58 2.15 -2.05; O 0.84 -3.18 0.76", "formation_energy_eV": {"r²SCAN": 3.07, "HSE06": 2.76, "DD-PBE0": 2.79, "HISS": 3.09, "HSE06, relaxed": 2.77}}, {"site": "O 127 (In3Ga)", "trapped_electrons": {"of_the_highest_filled_level": "Ga with 4 O has 21% (and gains 0.63 e), In with 4 O has 17% (and gains 0.49 e)", "closest_of_those_metals": "Ga–In at 2.60 Å, against 3.16 in the perfect film"}, "film's_change": {"furthest_move": "In by 0.31 Å"}, "atoms_within_3.5_Å_xyz": "Ga -0.55 1.25 -0.99; In -0.50 -1.33 -1.19; O 0.31 2.18 0.71; In 2.32 1.13 0.84; In -0.74 1.21 2.35; O -2.11 -1.77 0.38; O 1.29 0.30 2.46; O 2.73 -0.38 -0.84; O 1.05 1.95 -1.94; O -2.17 1.99 -0.41; O 0.91 -2.85 -0.69; O 0.66 -1.15 -2.98; O -1.17 -0.74 3.18", "formation_energy_eV": {"r²SCAN": 3.09, "HSE06": 2.82, "DD-PBE0": 2.84, "HISS": 3.15, "HSE06, relaxed": 2.8}}], "level_(+2/0)_from_the_conduction_edge_eV": {"r²SCAN": 0.79, "HSE06": 0.63, "DD-PBE0": 0.3, "HISS": 0.39, "HSE06, relaxed": 0.58}, "methods_agree_on_its_sign": true, "notes": ["The defect was undone at 41 minima of charge +2, and gains of up to 0.24 eV were added back at 19 of all 440."], "run_times": ["rough r²SCAN relaxations of a search, in our DFT code, 14 runs (179 atoms): 246 to 575 s each on 8 vCPUs (AMD EPYC).", "rough r²SCAN relaxations of a search, in our DFT code, 119 runs (179 to 180 atoms): 8 to 81 s each on one H200.", "relaxations with a learned potential, and not DFT, 2 runs (179 atoms): 100 to 126 s each on one shared H100.", "anneals by molecular dynamics, and relaxations with a learned potential, and not DFT, 2 runs (179 atoms): 318 to 327 s each on one shared H100.", "r²SCAN single points at the search's sites, with the search for lower states, in our DFT code, 7 runs (179 atoms): 51 to 107 s each on one H200.", "r²SCAN relaxation and single point, in our DFT code, 7 runs (179 to 180 atoms): 13 to 22 s each on one H200.", "single points in HSE06, DD-PBE0, HISS, with the search for lower states, in our DFT code, 18 runs (179 to 180 atoms): 39 to 62 s each on one H200.", "HSE06 relaxation and single point, in our DFT code, 7 runs (179 to 180 atoms): 25 to 38 s each on one H200.", "single points in r²SCAN, HSE06, DD-PBE0, HISS, with the search for lower states, in our DFT code (180 atoms): 131 s on one H200.", "single points in HSE06, with the search for lower states, in our DFT code (180 atoms): 43 s on one H200.", "the whole cell's rough r²SCAN force constants, by finite differences, in our DFT code, 15 runs (179 atoms): 136 to 187 s each on one H200.", "r²SCAN saddle search and single point, in our DFT code, 11 runs (179 atoms): 16 to 21 s each on one H200.", "HSE06 saddle search and single point, in our DFT code, 11 runs (179 atoms): 35 to 70 s each on one H200.", "the molecule O₂ in each method, in our DFT code (2 atoms): 82 s on one H200.", "r²SCAN saddle search and single point, in our DFT code, 8 runs (179 atoms): 219 to 736 s each on 8 vCPUs (AMD EPYC, Intel Xeon).", "single points in HSE06, DD-PBE0, HISS, with the search for lower states, in our DFT code, 9 runs (179 atoms): 39 to 68 s each on one H100.", "HSE06 saddle search and single point, in our DFT code, 8 runs (179 atoms): 33 to 47 s each on one H100.", "the whole cell's rough r²SCAN force constants, by finite differences, in our DFT code, 8 runs (179 atoms): 146 to 194 s each on one H100.", "r²SCAN relaxation and single point, in our DFT code (179 atoms): 254 s on 8 vCPUs (AMD EPYC 9755).", "HSE06 relaxation and single point, in our DFT code (179 atoms): 25 s on one H100."]}